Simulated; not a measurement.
{"series": "CF3C(O)2CC(CF3)O*, on the clean faces of conductors", "what_changes": "the face", "about": "These values are gathered from the members' own records, and the series may have further members that aren't given here. A pair of members is compared in the methods that have both. The methods disagree on it if two put it in opposite orders, each by more than any stated margin, and it's otherwise too close to tell if one is within that margin. Signs are counted likewise. A percentage is null where the mean size is within the margin. Agreement between methods doesn't show that they're right.", "quantities": [{"quantity": "the energy of 3 H2O(g) + 5 CH4(g) + 6 HF(g) → CF3C(O)2CC(CF3)O* + 16 H2(g), in eV", "methods_and_checks": ["Plane-wave PAW DFT. rev-vdW-DF2 made the structures and vibrations, from starts that learned potentials proposed, and r²SCAN+rVV10, optB88-vdW and RPBE are single points on those structures. optB88-vdW is close kin to rev-vdW-DF2, so their agreement shows little, and RPBE has no dispersion, so it binds large fragments too weakly. A star marks what is adsorbed. Each fragment is alone in its cell on a clean face, where a film that grows is crowded and rough. Energies are electronic, with no zero-point energy unless they say so. Against 9 binding energies of H, O and small molecules on Ru, Rh and Ir, derived from measurements, the mean absolute error was 0.33 eV (29% of the mean size) in rev-vdW-DF2, 0.49 (43%) in r²SCAN+rVV10, 0.33 (29%) in optB88-vdW and 0.29 (25%) in RPBE. In rev-vdW-DF2, all of them were too strong. RPBE's error is mostly that of NH₃ and two alkanes, which it binds too weakly or not at all. In rev-vdW-DF2, 7 differences between them of over 0.2 eV (0.61 on average) were 25% off, and 100% had the right sign. So rev-vdW-DF2 missed our pass mark (0.2 eV and 25%, with differences under 50% off and 85% right in sign). Trends between faces are barely tested. No measured case had a halogen, a precursor or a large ligand, or was on Mo or a compound."], "members": [{"member": "Ir(100)", "rev-vdW-DF2": 9.19, "r²SCAN+rVV10": 9.42, "optB88-vdW": 8.91, "RPBE": 12.98}, {"member": "Rh(100)", "rev-vdW-DF2": 9.24, "r²SCAN+rVV10": 9.47, "optB88-vdW": 8.91, "RPBE": 13.0}, {"member": "Rh(211)", "rev-vdW-DF2": 9.62, "r²SCAN+rVV10": 9.84, "optB88-vdW": 9.27, "RPBE": 13.61}], "agreement": {"margin": 0.05, "all methods but RPBE": {"on_each_member's_sign": {"agree": 3, "disagree": 0}, "on_each_pair's_order": {"agree": 2, "disagree": 0, "too_close_to_tell": 1}}, "all methods": {"on_each_member's_sign": {"agree": 3, "disagree": 0}, "on_each_pair's_order": {"agree": 2, "disagree": 0, "too_close_to_tell": 1}}, "r²SCAN+rVV10 against rev-vdW-DF2": {"on_each_member's_sign": {"agree": 3, "disagree": 0}, "on_each_pair's_order": {"agree": 2, "disagree": 0, "too_close_to_tell": 1}, "mean_difference": 0.227, "mean_absolute_difference_as_percent_of_the_mean_size": 2.4, "mean_absolute_difference_in_changes_between_members_as_percent_of_their_mean_size": 2.3}, "optB88-vdW against rev-vdW-DF2": {"on_each_member's_sign": {"agree": 3, "disagree": 0}, "on_each_pair's_order": {"agree": 2, "disagree": 0, "too_close_to_tell": 1}, "mean_difference": -0.32, "mean_absolute_difference_as_percent_of_the_mean_size": 3.4, "mean_absolute_difference_in_changes_between_members_as_percent_of_their_mean_size": 16.3}, "RPBE against rev-vdW-DF2": {"on_each_member's_sign": {"agree": 3, "disagree": 0}, "on_each_pair's_order": {"agree": 2, "disagree": 0, "too_close_to_tell": 1}, "mean_difference": 3.85, "mean_absolute_difference_as_percent_of_the_mean_size": 41.1, "mean_absolute_difference_in_changes_between_members_as_percent_of_their_mean_size": 53.5}}}]}